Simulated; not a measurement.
{"formula": "ZrB12", "space_group": "Fm-3m", "property": "the elastic constants, and the bulk, shear and Young's moduli, in HSE06+D3", "method": {"name": "small strains in HSE06, starting from the crystal as relaxed in HSE06+D3", "program": "dft", "run_in": "HSE06+D3", "as_run": ["The DFT code strained the relaxed crystal in HSE06+D3. Its stresses are corrected for a coarse k-mesh by runs of r²SCAN+rVV10. r²SCAN+rVV10 has next to no gap there, so a second coarse mesh checks that correction."], "in_general": "The crystal is relaxed in HSE06, with D3 dispersion if its ground state is in HSE06+D3 or has layers, chains or molecules, and strained slightly along each independent direction, in its magnetic order. Each cell's atoms are relaxed on a coarse k-mesh, and r²SCAN's change of stress on a fine one corrects for that, except in magnetic, correlated or nearly gapless insulators. The moduli are Hill's means at 0 K. The DFT code relaxes the crystal and each strained cell's atoms, and gives the stresses. Our own scripts combine them and fit the constants.", "caveats": ["Those differ slightly, which adds to the error of any difference between the runs, and can by itself fail a check."]}, "notes": ["The DFT code strained the relaxed crystal in HSE06+D3. Its stresses are corrected for a coarse k-mesh by runs of r²SCAN+rVV10. r²SCAN+rVV10 has next to no gap there, so a second coarse mesh checks that correction."], "structure": {"cell": {"a": 7.31}, "sites": [["Zr", "4a", 0, 0, 0], ["B", "48i", 0.5, 0.1697, 0.1697]], "relaxed_in": "HSE06+D3", "starting_structure": "a measured one from the Crystallography Open Database"}, "values": {"bulk_modulus_in_HSE06+D3_in_GPa": 255, "shear_modulus_in_HSE06+D3_in_GPa": 229, "Young's_modulus_in_HSE06+D3_in_GPa": 528}, "notes_on_the_results": {"notes": ["Elastic constants in GPa (atoms relaxed under strains of about 2%): C₁₁ = 477, C₁₂ = 144, C₄₄ = 283.", "A polycrystal, by Hill's mean: bulk modulus 255 GPa, shear modulus 229 GPa, Young's modulus 528 GPa, Poisson's ratio 0.15.", "With 216 k-points on the coarse mesh in place of 125, the bulk and shear moduli are 255 and 231 GPa, and single strains' stiffnesses move by up to 3%.", "Held at HSE06+D3's lattice and not its own, and with its atoms relaxed, r²SCAN+rVV10 gives a bulk modulus of 269 GPa and a shear modulus of 229 GPa."], "on_the_method": {"caveats": ["With 216 k-points on the coarse mesh in place of 125, the bulk and shear moduli are 255 and 231 GPa, and single strains' stiffnesses move by up to 3%."]}}, "run_times": {"this_calculation": ["r²SCAN+rVV10 relaxation in a fixed cell for the elastic constants, 3 runs (13 atoms, 11×11×11 k-mesh): from 9 s (2 steps) to 13 s (5 steps) on 16 vCPUs (AMD EPYC), summing to 31 s.", "HSE06+D3 relaxation in a fixed cell for the elastic constants, 2 runs (13 atoms, 5×5×5 k-mesh): 53 s (3 steps) and 81 s (4 steps) on 16 vCPUs.", "r²SCAN+rVV10 single point for the elastic constants, 4 runs (13 atoms): from 4 s (5×5×5 k-mesh) to 5 s (6×6×6 k-mesh) on 4 vCPUs (AMD EPYC), summing to 18 s.", "r²SCAN+rVV10 single point for the elastic constants, 2 runs (13 atoms, 11×11×11 k-mesh): 4 to 8 s each on 16 vCPUs (AMD EPYC).", "HSE06+D3 single point for the elastic constants, 2 runs (13 atoms, 6×6×6 k-mesh): 39 s each on 16 vCPUs (AMD EPYC).", "Together these used 69 vCPU-minutes."]}}